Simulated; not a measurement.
{"formula": "Ca8Mn3N8", "space_group": "C2/m", "property": "magnetic moments under pressure", "method": {"name": "r²SCAN, from cells of slightly less and more volume with the shape and atoms relaxed, at 0 K", "program": "dft", "known_error": "In our tests of r²SCAN on three strongly magnetic metals, the net moment's fall with pressure was within 12% of the measured one in two of them, but three times too small in YFe₂, and in 29 crystals whose d ln m/d ln V was 1 or more, another meta-GGA found no magnetic order in half, and typically differed by a factor of two in the rest."}, "notes": ["The remaining notes are on the crystal's structure and ground state.", "r²SCAN can give a metal moments that are too large, or that the real one lacks, and can choose the wrong order."], "caution": "The crystal's structure or ground state is in some doubt; see the notes after the results.", "values": {"log_moment_slope_with_log_volume": 0.3, "hydrostatic_bulk_modulus_GPa": 77.7}, "structure": {"cell": {"a": 17.885, "b": 4.962, "c": 7.204, "beta": 107.05}, "sites": [["Ca", "4i", 0.0927, 0, 0.4728], ["Ca", "4i", 0.1682, 0, 0.9614], ["Ca", "4i", 0.3033, 0, 0.6938], ["Ca", "4i", 0.47, 0, 0.2535], ["Mn", "2a", 0, 0, 0], ["Mn", "4i", 0.3104, 0, 0.2922], ["N", "4i", 0.0302, 0, 0.7696], ["N", "4i", 0.2182, 0, 0.3225], ["N", "4i", 0.3226, 0, 0.0659], ["N", "4i", 0.3944, 0, 0.4973]], "relaxed_in": "r²SCAN", "starting_structure": "a calculated one from the Materials Project"}, "ground_state": {"method": "r²SCAN", "program": "dft", "energy_above_hull_meV_per_atom": 39, "magnetic_order": "ferrimagnetic"}, "notes_on_the_results": {"notes": ["With 2% less and more volume (steps of 0.02 in ln V), and the shape and atoms relaxed, in the same magnetic order, the pressure changes by +1.64 and −1.47 GPa, which is a bulk modulus of 77.7 GPa. Each 1% of volume changes a by 0.46%, b by 0.23% and c by 0.36%, and the angles too.", "The integral of the spin density's size, which is 0.44 μB per atom, changes by −0.61% when squeezed and by +0.59% when stretched, so d ln m/d ln V is 0.30. The net moment doesn't change.", "The remaining notes are on the crystal's structure and ground state.", "Without a U, r²SCAN may turn an insulating nitride with moments into a metal: in our tests HSE06 opened a gap of over 0.3 eV in 12 of 40 such metals."]}, "run_times": {"this_property": ["r²SCAN relaxation in a fixed cell, 9 runs (19 atoms, 336 k-points, spin-polarised): from 2.2 min to 4.7 min (both of those: 4 steps) on 16 vCPUs (Intel Xeon), summing to 28 min."]}}